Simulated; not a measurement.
{"formula": "Li3MnRhO6", "space_group": "C2", "property": "effective masses", "method": {"name": "r²SCAN+U without spin–orbit coupling or phonons, as the bare bands' conductivity masses, averaged over each edge's carriers at 300 K", "program": "The DFT code and BoltzTraP2 26.3.1"}, "notes": ["A carrier's mass is the harmonic mean over directions.", "The distance to the next band is the least at one k-point, among the states within 0.1 eV of the edge.", "A density-of-states mass is that of one band with both spins which would hold as many carriers.", "The moments are held in their order, which a real crystal may have lost at 300 K. Another order, even of nearly the same energy, can halve or double a heavy mass.", "These masses can depend strongly on the U, and with the same U two codes differed by a quarter in one of our tests. Real carriers in such a crystal may hop as small polarons, which are left out.", "Coordinates of k are in the reciprocal axes of the conventional cell.", "The remaining notes are on the crystal's structure and ground state.", "r²SCAN+U can choose the wrong magnetic order, or give one to a crystal that really has none."], "caution": "Some of these results are doubtful; see the notes after them.", "values": {"electron_mass_mₑ": 6.1, "electron_masses_by_direction_mₑ": {"at 2° from [10−1]": 3.1, "along b": 11, "along [101]": 12}, "electron_density_of_states_mass_mₑ": 8.6, "effective_density_of_conduction_states_at_300_K_per_cm3": 6.4e+20, "conduction_bottom_at": "near k = (0.64, 0, −0.23)", "distance_to_the_next_conduction_band_of_its_spin_eV": 0.08, "distance_to_the_conduction_bottom_of_the_other_spin_eV": 2.34, "hole_mass_mₑ": 3.8, "hole_masses_by_direction_mₑ": {"at 8° from the normal to the bc plane": 3.2, "along b": 3.4, "at 8° from c": 5.5}, "hole_density_of_states_mass_mₑ": 6.1, "effective_density_of_valence_states_at_300_K_per_cm3": 3.8e+20, "valence_top_at": "near k = (0.64, 0, −0.23)", "distance_to_the_next_valence_band_of_its_spin_eV": 0.82, "distance_to_the_valence_top_of_the_other_spin_eV": 0.36}, "structure": {"cell": {"a": 4.911, "b": 8.862, "c": 5.001, "beta": 106.57}, "sites": [["Li", "2a", 0, 0, 0], ["Li", "2a", 0, 0.3249, 0], ["Li", "2b", 0, 0.1476, 0.5], ["Mn", "2b", 0, 0.4897, 0.5], ["Rh", "2b", 0, 0.8118, 0.5], ["O", "4c", 0.2189, 0.6461, 0.7187], ["O", "4c", 0.2376, 0.3378, 0.7187], ["O", "4c", 0.2529, 0.4717, 0.2775]], "relaxed_in": "r²SCAN+U (U = 1.7 eV on Mn)", "starting_structure": "a calculated one from the Open Quantum Materials Database"}, "ground_state": {"method": "r²SCAN+U", "program": "dft", "energy_above_hull_meV_per_atom": 76, "magnetic_order": "ferrimagnetic"}, "notes_on_the_results": {"notes": ["The gap of these bands, 0.17 eV, is well under HSE06's, 1.47, but HSE06 can overstate the gaps of such compounds, so either may be the nearer.", "The real crystal may be a metal, without these band edges.", "The remaining notes are on the crystal's structure and ground state.", "The crystal has moments on Rh, which has no U, and in our tests on such compounds so narrow a gap in r²SCAN+U was typically a seventh of HSE06's.", "The ground state leaves out spin–orbit coupling, which is strong on Rh, and can change or remove the moments, and with them the order and any gap."], "on_the_method": {"known_error": "We have no test on magnets or on bands as narrow as its electrons' and holes', whose masses depend strongly on the functional and the U, and whose real carriers often hop as small polarons."}}, "run_times": {"this_property": ["r²SCAN+U single point with band energies, 6 runs (11 atoms, 8×8×8 k-mesh, spin-polarised): from 28 s (bands at 271 k-points) to 58 s (bands at 320 k-points) on 16 vCPUs, summing to 4.5 min.", "BoltzTraP2, band interpolation and Boltzmann transport (11 atoms, 4 bands, 688 irreducible k-points): 11 s on 4 vCPUs (AMD EPYC).", "Together these used 73 vCPU-minutes."]}}